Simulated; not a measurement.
{"material": "amorphous B₀.₇Y₀.₃O₁.₅ on 4H-SiC", "family": "amorphous insulators on GaN and silicon carbide", "design": {"channel": "4H-SiC", "host": "B", "guest": "Y", "share": 0.3, "nitrogen": 0}, "what": "one cell of amorphous B₀.₇Y₀.₃O₁.₅", "formula": "Y15B35O75", "method": "Quenched from the melt with the learned potential PET-MAD, which also gave the vibrations, and relaxed with its cell in r²SCAN (our DFT code). The gap with vibrations is from one snapshot, so its difference from the gap at rest is noisy. A gap is at Γ. It passes over one filled level for every 20 anions, and up to as many empty ones that are spread over fewer than ten atoms. The optical permittivity is from r²SCAN in VASP.", "check_against_measurements": {"summary": "Barriers for holes were compared with 18 photoemission values from three groups, mostly of simple oxides on GaN. A change of insulator within one group's values was 0.63 eV off, against 1.03 eV for predicting no change, but among the metal oxides alone it was hardly better than predicting no change. Barriers for electrons failed the same check (1.6 eV off, no better than no change), and oxynitrides, the interface's own dipole and the other properties are unchecked.", "properties": {"barrier for holes": {"bar": "missed, with an error in a change of 0.63 eV, where 0.5 was allowed and predicting no change gives 1.03", "least_change_taken_as_resolved": "0.65 eV"}}, "failed": {"barrier for electrons": "an error in a change of 1.63 eV, against a bar of 0.50 and 1.60 for predicting no change"}}, "known_limit": "Against 12 measured cases on GaN and SiC, ten of this method's conduction edges were within about 0.8 eV, as often high as low. MgO's was about 3 eV too low, and that of an oxide of Al and Ti 1.5 eV too high. So a change in the barrier for electrons between insulators was no better than predicting none.", "caveats": ["By our own rule, a cell is partly crystallised if its cations' strongest Bragg peak is over half a perfect crystal's. Glassy ones have 0.15 to 0.4 of it, and some lie between.", "The hybrid's gaps of these glasses can miss those of real films by about 2 eV either way. Silica's is 9.9 eV against a measured 8.9 (Afanas'ev and Stesmans, 2000), and MgO's barriers on GaN are 2.3 eV for holes and 0.1 for electrons, against a measured 1.2 and 2.8 (Supardan and colleagues, 2019)."], "quench_ps": 14.7, "partly_crystallised": false, "density_g_cm3": 3.209, "optical_permittivity_zz": 2.78, "gap_ev": {"r2scan": 5.268, "hse06": 6.406, "dielectric_dependent_pbe0": 8.234, "dielectric_dependent_pbe0_with_vibrations": 7.937}, "cations": {"B": {"anions_around": 3.057, "median_bond_angstrom": 1.377}, "Y": {"anions_around": 7.2, "median_bond_angstrom": 2.328}}, "largest_force_left_ev_angstrom": 0.032, "structure_from_learned_potential": {"lattice_angstrom": [[11.534, 0.0, 0.0], [0.0, 11.534, 0.0], [0.0, 0.0, 11.534]], "sites_fractional": [["Y", 0.5217, 0.68, 0.6389], ["O", 0.0984, 0.0995, 0.2077], ["O", 0.6149, 0.2061, 0.6182], ["O", 0.4974, 0.5872, 0.4729], ["O", 0.1871, 0.4354, 0.0814], ["O", 0.5383, 0.3497, 0.8335], ["O", 0.9451, 0.938, 0.168], ["Y", 0.6835, 0.0628, 0.7594], ["O", 0.5276, 0.7934, 0.326], ["O", 0.1113, 0.6238, 0.3978], ["O", 0.8691, 0.199, 0.5188], ["O", 0.2436, 0.8751, 0.6893], ["O", 0.93, 0.8021, 0.6988], ["O", 0.0542, 0.1731, 0.4319], ["B", 0.9072, 0.886, 0.0687], ["O", 0.757, 0.5717, 0.9384], ["B", 0.9027, 0.2899, 0.0417], ["B", 0.1518, 0.249, 0.4141], ["Y", 0.7204, 0.2895, 0.1858], ["Y", 0.6363, 0.9523, 0.3867], ["O", 0.7734, 0.4789, 0.2586], ["B", 0.0304, 0.743, 0.1202], ["Y", 0.0013, 0.0862, 0.0175], ["B", 0.4362, 0.864, 0.2959], ["B", 0.9518, 0.6901, 0.6505], ["Y", 0.6265, 0.625, 0.3298], ["B", 0.9842, 0.1927, 0.5299], ["O", 0.4557, 0.9794, 0.301], ["O", 0.2163, 0.9731, 0.4416], ["B", 0.767, 0.7002, 0.5487], ["B", 0.1262, 0.5192, 0.0209], ["B", 0.5876, 0.1165, 0.5458], ["O", 0.8265, 0.3828, 0.0414], ["O", 0.336, 0.9072, 0.8617], ["Y", 0.5941, 0.3675, 0.5192], ["Y", 0.0025, 0.9884, 0.3425], ["B", 0.8029, 0.1714, 0.4194], ["O", 0.1934, 0.6131, 0.9802], ["O", 0.0257, 0.395, 0.7015], ["O", 0.3319, 0.815, 0.2644], ["B", 0.255, 0.0402, 0.5186], ["O", 0.9136, 0.4431, 0.4096], ["B", 0.2991, 0.4393, 0.1242], ["O", 0.3586, 0.2411, 0.8209], ["Y", 0.3614, 0.5805, 0.895], ["O", 0.3587, 0.7254, 0.5275], ["B", 0.9425, 0.9036, 0.6401], ["O", 0.5347, 0.3212, 0.1397], ["O", 0.2892, 0.1041, 0.6001], ["O", 0.3777, 0.7266, 0.7655], ["B", 0.4256, 0.4238, 0.2902], ["B", 0.8067, 0.4662, 0.3762], ["O", 0.1599, 0.348, 0.469], ["B", 0.7844, 0.5615, 0.7039], ["B", 0.3178, 0.8294, 0.7657], ["O", 0.6277, 0.1089, 0.1903], ["O", 0.6814, 0.9117, 0.1848], ["O", 0.2328, 0.2031, 0.3333], ["O", 0.0065, 0.9187, 0.5424], ["B", 0.6463, 0.0132, 0.1249], ["O", 0.2969, 0.1287, 0.1583], ["O", 0.0368, 0.0514, 0.8195], ["B", 0.635, 0.8983, 0.9471], ["B", 0.2272, 0.7075, 0.0649], ["O", 0.3209, 0.4013, 0.2348], ["O", 0.132, 0.7857, 0.08], ["O", 0.5343, 0.1437, 0.8373], ["O", 0.2027, 0.0806, 0.9788], ["B", 0.5137, 0.4414, 0.1158], ["B", 0.2813, 0.0564, 0.0599], ["O", 0.2627, 0.6479, 0.1674], ["O", 0.5026, 0.5003, 0.234], ["O", 0.0116, 0.5211, 0.0004], ["O", 0.0191, 0.6635, 0.2116], ["O", 0.69, 0.7573, 0.4801], ["Y", 0.0476, 0.4948, 0.5219], ["O", 0.3959, 0.4635, 0.0551], ["O", 0.3502, 0.9594, 0.0581], ["B", 0.2749, 0.3253, 0.7992], ["O", 0.6269, 0.8954, 0.8331], ["B", 0.0684, 0.6981, 0.3199], ["O", 0.734, 0.2569, 0.3759], ["O", 0.8743, 0.9469, 0.9782], ["Y", 0.9048, 0.4324, 0.8538], ["O", 0.519, 0.4821, 0.6708], ["O", 0.7201, 0.7089, 0.1839], ["O", 0.1744, 0.2641, 0.7662], ["Y", 0.1627, 0.7892, 0.5224], ["O", 0.0405, 0.1999, 0.6336], ["B", 0.5514, 0.4531, 0.7799], ["O", 0.564, 0.5519, 0.8576], ["O", 0.8979, 0.5939, 0.7242], ["B", 0.4811, 0.2429, 0.8293], ["O", 0.3429, 0.6233, 0.3466], ["O", 0.6065, 0.5015, 0.0565], ["B", 0.6809, 0.8036, 0.128], ["O", 0.8115, 0.0596, 0.3783], ["O", 0.6312, 0.0048, 0.0084], ["O", 0.2854, 0.4388, 0.8074], ["O", 0.7484, 0.4551, 0.7327], ["O", 0.6425, 0.7984, 0.0162], ["O", 0.0688, 0.6607, 0.6268], ["O", 0.7148, 0.4947, 0.4499], ["O", 0.3287, 0.7601, 0.0047], ["B", 0.9249, 0.0659, 0.7798], ["B", 0.0781, 0.2921, 0.6992], ["O", 0.8822, 0.6844, 0.535], ["B", 0.3391, 0.8748, 0.9763], ["B", 0.3126, 0.6979, 0.2602], ["O", 0.6194, 0.0047, 0.5754], ["B", 0.6461, 0.5418, 0.9523], ["O", 0.8787, 0.2021, 0.1189], ["O", 0.5437, 0.1344, 0.4372], ["O", 0.0756, 0.813, 0.3422], ["Y", 0.4566, 0.1756, 0.2729], ["O", 0.9269, 0.7623, 0.0625], ["O", 0.9869, 0.2806, 0.9612], ["Y", 0.2209, 0.0645, 0.7823], ["Y", 0.8488, 0.5751, 0.1066], ["B", 0.3973, 0.648, 0.4486], ["O", 0.7144, 0.6454, 0.6478], ["O", 0.8813, 0.9981, 0.6888], ["B", 0.2006, 0.1436, 0.2334], ["O", 0.847, 0.1393, 0.8275], ["O", 0.4611, 0.3541, 0.3775]]}, "structure_after_r2scan": {"lattice_angstrom": [[11.543, 0.107, -0.526], [0.107, 11.445, -0.134], [-0.526, -0.134, 11.434]], "sites_fractional": [["Y", 0.5305, 0.6911, 0.6797], ["O", 0.1058, 0.0952, 0.2107], ["O", 0.6358, 0.2028, 0.6313], ["O", 0.526, 0.6247, 0.4898], ["O", 0.1773, 0.439, 0.0895], ["O", 0.5348, 0.3464, 0.8262], ["O", 0.9406, 0.944, 0.1536], ["Y", 0.6859, 0.0443, 0.7722], ["O", 0.5356, 0.7966, 0.3142], ["O", 0.1121, 0.6184, 0.4038], ["O", 0.8631, 0.1975, 0.502], ["O", 0.2395, 0.8836, 0.7015], ["O", 0.9438, 0.8047, 0.7003], ["O", 0.0503, 0.174, 0.4333], ["B", 0.8948, 0.8873, 0.0539], ["O", 0.73, 0.5685, 0.935], ["B", 0.9023, 0.2869, 0.0301], ["B", 0.1484, 0.2493, 0.4292], ["Y", 0.7126, 0.2906, 0.1473], ["Y", 0.6592, 0.9434, 0.3864], ["O", 0.7748, 0.4757, 0.2491], ["B", 0.016, 0.7434, 0.1204], ["Y", 0.002, 0.0816, 0.0152], ["B", 0.4439, 0.8739, 0.2986], ["B", 0.9702, 0.6882, 0.6632], ["Y", 0.6327, 0.6253, 0.3309], ["B", 0.9783, 0.1922, 0.5249], ["O", 0.4699, 0.9888, 0.3116], ["O", 0.215, 0.9709, 0.4517], ["B", 0.7917, 0.7051, 0.5368], ["B", 0.1138, 0.5226, 0.0265], ["B", 0.6184, 0.1159, 0.5489], ["O", 0.823, 0.3806, 0.0217], ["O", 0.3436, 0.9145, 0.88], ["Y", 0.617, 0.3777, 0.5474], ["Y", 0.0108, 0.9868, 0.336], ["B", 0.8087, 0.1653, 0.3895], ["O", 0.1773, 0.6158, 0.9882], ["O", 0.0177, 0.3943, 0.7027], ["O", 0.3334, 0.8312, 0.2754], ["B", 0.2569, 0.0395, 0.5318], ["O", 0.9185, 0.428, 0.4078], ["B", 0.2925, 0.4434, 0.1324], ["O", 0.3605, 0.2369, 0.8313], ["Y", 0.3357, 0.5895, 0.9001], ["O", 0.3707, 0.737, 0.5509], ["B", 0.9486, 0.9036, 0.6367], ["O", 0.5201, 0.3193, 0.1402], ["O", 0.2915, 0.106, 0.6159], ["O", 0.3712, 0.7302, 0.7826], ["B", 0.4343, 0.4273, 0.2989], ["B", 0.8094, 0.4518, 0.3679], ["O", 0.1593, 0.3431, 0.4974], ["B", 0.7945, 0.5758, 0.6906], ["B", 0.3168, 0.8364, 0.7814], ["O", 0.6179, 0.1062, 0.1437], ["O", 0.6664, 0.9046, 0.1627], ["O", 0.2277, 0.2114, 0.3506], ["O", 0.01, 0.9148, 0.5425], ["B", 0.6357, 0.002, 0.0925], ["O", 0.3001, 0.1383, 0.1787], ["O", 0.037, 0.0498, 0.82], ["B", 0.609, 0.8646, 0.9223], ["B", 0.2123, 0.7152, 0.0739], ["O", 0.3235, 0.4077, 0.2443], ["O", 0.1134, 0.7899, 0.0847], ["O", 0.5412, 0.1397, 0.8344], ["O", 0.2038, 0.0854, 0.9899], ["B", 0.5016, 0.4405, 0.119], ["B", 0.2833, 0.0637, 0.0787], ["O", 0.2572, 0.6599, 0.1792], ["O", 0.5033, 0.502, 0.2382], ["O", 0.9986, 0.5237, 0.9989], ["O", 0.0145, 0.6597, 0.2086], ["O", 0.7363, 0.7672, 0.4503], ["Y", 0.0494, 0.4961, 0.5279], ["O", 0.3807, 0.4684, 0.0605], ["O", 0.3536, 0.965, 0.0799], ["B", 0.2773, 0.3233, 0.8022], ["O", 0.6032, 0.8489, 0.8053], ["B", 0.0707, 0.6922, 0.3205], ["O", 0.7518, 0.2484, 0.3258], ["O", 0.8621, 0.9441, 0.9571], ["Y", 0.9007, 0.4289, 0.8463], ["O", 0.5053, 0.4842, 0.6677], ["O", 0.7055, 0.6998, 0.1733], ["O", 0.172, 0.2661, 0.7757], ["Y", 0.1663, 0.7848, 0.5327], ["O", 0.0335, 0.196, 0.6361], ["B", 0.5193, 0.4528, 0.7797], ["O", 0.531, 0.5515, 0.8613], ["O", 0.906, 0.601, 0.7365], ["B", 0.4826, 0.2378, 0.8293], ["O", 0.3539, 0.642, 0.362], ["O", 0.5955, 0.4877, 0.0563], ["B", 0.6577, 0.7911, 0.1148], ["O", 0.8211, 0.0483, 0.3595], ["O", 0.6248, 0.9772, 0.9719], ["O", 0.2922, 0.4373, 0.7995], ["O", 0.7514, 0.4683, 0.7017], ["O", 0.602, 0.7759, 0.0025], ["O", 0.0875, 0.657, 0.65], ["O", 0.7214, 0.4804, 0.4406], ["O", 0.306, 0.769, 0.0127], ["B", 0.9248, 0.0674, 0.7713], ["B", 0.0729, 0.2913, 0.7016], ["O", 0.9047, 0.6674, 0.5395], ["B", 0.3346, 0.8815, 0.9938], ["B", 0.3153, 0.7131, 0.2726], ["O", 0.6331, 0.9992, 0.5775], ["B", 0.6238, 0.5372, 0.955], ["O", 0.8761, 0.198, 0.1004], ["O", 0.5961, 0.1408, 0.4326], ["O", 0.0819, 0.8082, 0.3425], ["Y", 0.4841, 0.1793, 0.274], ["O", 0.9079, 0.7617, 0.06], ["O", 0.9903, 0.2803, 0.9605], ["Y", 0.2187, 0.0684, 0.7928], ["Y", 0.8401, 0.5712, 0.1041], ["B", 0.4164, 0.6702, 0.4665], ["O", 0.729, 0.6657, 0.6307], ["O", 0.8805, 0.9976, 0.6769], ["B", 0.2039, 0.1487, 0.2477], ["O", 0.8475, 0.1404, 0.8195], ["O", 0.4795, 0.3611, 0.388]]}, "run_times": ["r²SCAN and HSE06 on the channel's crystal in our DFT code (8 atoms): 8 s on 16 vCPUs (Intel Xeon).", "melt, quench and vibrations of the glass with PET-MAD, 6 runs (125 atoms): 1,434 to 1,742 s each on 4 vCPUs (Intel Xeon).", "r²SCAN relaxation of the glass in our DFT code, 6 runs (125 atoms): 213 to 490 s each on 16 vCPUs (AMD EPYC, Intel Xeon).", "levels of the glass in our DFT code, once with HSE06 and twice with dielectric-dependent PBE0, 6 runs (125 atoms): 249 to 910 s each on 16 vCPUs (AMD EPYC, Intel Xeon).", "melt and quench of the insulator on the channel with PET-MAD, 10 runs (290 atoms): 879 to 3,133 s each on 16 vCPUs (AMD EPYC, Intel Xeon).", "r²SCAN relaxation of the stack in our DFT code, 10 runs (386 atoms): 173 to 389 s each on 16 vCPUs (AMD EPYC, Intel Xeon)."]}